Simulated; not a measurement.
{"formula": "Mg2InSbN4", "space_group": "Pmn2_1", "property": "Pockels effect", "method": {"name": "r²SCAN perturbation theory for χ⁽²⁾, the Raman tensors, the Born charges and the vibrations at Γ, in a clamped cell at 0 K and at low optical frequency", "program": "The DFT code, with our own scripts for combining those by Veithen, Gonze and Ghosez's formula", "known_error": "In our tests on ten bulk crystals with gaps over 1.5 eV in r²SCAN, a main entry was typically 16% from the measured one and 0.6 to 1.3 times it, but three or four times off against films of AlN and GaN, and other entries were rougher."}, "notes": ["r is in Voigt's notation, with x, y and z along a, b and c. Symmetry gives the entries that aren't listed, and all change sign in the inverted crystal.", "Each largest value is over all polarisations of the light and directions of the field. The field's sense, which isn't given, is the one that makes r positive, and its parts' signs follow that.", "A field E changes the refractive index n by −n³rE/2.", "The values leave out spin–orbit coupling.", "The remaining notes are on the crystal's structure and ground state.", "The gap in r²SCAN is typically 20 to 30% too narrow, by our tests."], "structure": {"cell": {"a": 6.831, "b": 5.943, "c": 5.486}, "sites": [["Mg", "4b", 0.2492, 0.167, 0], ["In", "2a", 0, 0.3351, 0.4989], ["Sb", "2a", 0, 0.6701, 0.9952], ["N", "2a", 0, 0.349, 0.1022], ["N", "2a", 0, 0.6779, 0.632], ["N", "4b", 0.2355, 0.8337, 0.1177]], "relaxed_in": "r²SCAN", "starting_structure": "a calculated one from the Alexandria database"}, "values": {"largest_r_pm_per_V": 1.99, "largest_n3r_pm_per_V": 26.4, "largest_n3r_over_the_permittivity_along_the_field_pm_per_V": 2.54, "of_the_largest_r": {"light_polarised": "along c", "field": "along c", "electrons_part_pm_per_V": 0.34, "ions_part_pm_per_V": 1.64, "clamped_permittivity_along_the_field": 10.4, "vibrations_that_give_most": [{"frequency_cm-1": 473, "part_pm_per_V": 0.97, "kinetic_energy": "73% on N and 24% on Mg"}, {"frequency_cm-1": 662, "part_pm_per_V": 0.69, "kinetic_energy": "94% on N"}, {"frequency_cm-1": 487, "part_pm_per_V": 0.25, "kinetic_energy": "82% on N and 15% on Mg"}]}, "r_pm_per_V": {"r33": -1.99, "r23": 0.73, "r13": 0.67, "r51": 0.34, "r42": 0.22}, "electrons_parts_pm_per_V": {"r33": -0.34, "r23": -0.39, "r13": -0.17, "r51": -0.18, "r42": -0.35}, "ions_parts_pm_per_V": {"r33": -1.64, "r23": 1.11, "r13": 0.84, "r51": 0.52, "r42": 0.58}, "refractive_indices_for_light_polarised": {"along a": 2.385, "along b": 2.257, "along c": 2.368}}, "ground_state": {"method": "r²SCAN", "program": "dft", "energy_above_hull_meV_per_atom": 7, "magnetic_order": "none"}, "notes_on_the_results": {"notes": ["The electrons' response keeps r²SCAN's own gap, which is about 1.5 eV on its k-mesh, though a mesh can miss the band edges. The cell is clamped, as above its acoustic resonances, so the part that a piezoelectric strain adds is left out.", "The product n³r is largest for about the same light and field as r.", "The ratio of n³r to the clamped permittivity along the field is largest for about the same light and field as r."]}, "run_times": {"this_property": ["r²SCAN DFPT Raman tensors and χ⁽²⁾ with their ground state (16 atoms, 80 k-points, 648-point k-mesh for the density and further k-points of its own for the field's response): 7.8 min on 16 vCPUs (AMD EPYC).", "r²SCAN DFPT Γ-point phonons, permittivity and Born charges with their ground state (16 atoms, 72 k-points, 336-point k-mesh for the density and further k-points of its own for the field's response): 2.9 min on 16 vCPUs (AMD EPYC).", "Together these used 2.8 vCPU-hours."]}}